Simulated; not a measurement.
{"pair": "Ga–In", "atomic_numbers": [31, 49], "series": ["Short-range repulsion between Ga and another atom", "Short-range repulsion between In and another atom"], "about": "The energy of two neutral atoms as they're pushed together, over that of the separate atoms in the same method. It sets how an ion scatters and slows in plasma etching, sputtering and implantation. Each value is that of the lowest electronic state found with the nuclei at rest. A real collision can be too fast to stay in that state, and can eject electrons, and in a solid the neighbours change the last few eV.", "method": "All-electron calculations in PySCF, spin-unrestricted, with scalar relativity (spin-free X2C), Gaussian nuclei, density fitting and no spin–orbit coupling. The basis is Dyall's uncontracted all-electron triple-zeta one, to which we added even-tempered diffuse functions, and d and f functions in its gaps. It has no counterpoise correction. Of the functionals, r²SCAN is the main one, and only ωB97M-V has a term for dispersion.", "search": "At each distance r²SCAN searched the spins and the numbers of filled σ, π, δ and φ orbitals, in the like double-zeta basis, with real orbitals and the symmetry C2v. It moved one electron at a time, tried the neighbouring distances' configurations and orbitals, and tried opposite spins on the two atoms. The other methods ranked up to twelve of its configurations within 2 eV of its lowest, in that basis. Its own lowest few and each of theirs were then run in the triple-zeta basis, where each method gives its lowest. They all start from r²SCAN's orbitals, so they can miss a state that it puts higher or lacks, as where Hartree–Fock would part the two spins further, or slide into another of the same symmetry. No solution's stability was tested, so one may be a saddle point, and too high. For each free atom, up to eight within 2 eV were run in every method. A d-block atom was also run from every high-spin filling of its s and d orbitals, and of their hybrids. Under about 100 eV, Hartree–Fock then made a like search of its own for the pair, and gives the lower of its two results. MP2 and CCSD(T) weren't run on that search's states.", "correlated_methods": "CCSD(T) is unrestricted MP2 in the triple-zeta basis, plus the difference between CCSD(T) and MP2 in the double-zeta one, without its highest empty orbitals. For the pair it's the lowest over the configurations that are lowest in r²SCAN, ωB97M-V or MP2. A run with an amplitude over 0.6 has broken down, and isn't counted, for the pair or for an atom. CCSD(T) also needs the same Hartree–Fock determinant in both bases. So under 100 eV it isn't given where a jump in the difference between their MP2 correlation energies suggests otherwise, as at about 0.2% of points. MP2 and CCSD(T) correlate the outer 26 of the 80 electrons, and are given only at distances where a gap still lies between those and the rest. In MP2 tests of four heavy pairs that freeze shallow shells, that raised the repulsion by up to 4% at 20 to 110 eV, and by up to 16% at a few eV.", "formulas": "ZBL, Kr–C and Molière aren't calculations of this pair. They're the general screened Coulomb formulas that simulators of sputtering and implantation use, with the last two on Firsov's screening length, as in SDTrimSP's manual (Mutzke et al., report IPP 2019-02).", "numerical_checks": "A sample of 89 pairs was searched again, about twice as widely. Atoms with open d shells are the hardest to search, and there is one such atom in 39 of those pairs, and two in 14. Of the sample's 1845 distances, the second search was over 0.05 eV lower at 5 (at worst by 0.08 eV, for Mg–La at 2.2 Å, or 4% of its energy of 2.11 eV), and the first at 4 (at worst by 0.12 eV, for Br–Zr at 2 Å, or 7.1% of its energy of -1.67 eV). At 24 test geometries of 12 pairs, a much finer grid, exact integrals on the same density, and dropping fewer nearly dependent functions each moved r²SCAN's repulsion by at most 0.004 eV, and at most 0.7%.", "lab_check": "This sort of pair hasn't been checked against measurements, which we have only for pairs of noble gases. Pairs of noble gases missed our check against 26 curves of 14 pairs, which were fitted to the scattering of fast beams between 1954 and 1974, and mostly come from one review (Leonas, Sov. Phys. Usp. 15, 266 (1973)). At the middles of those curves, from 0.4 to 78 eV, r²SCAN's closest approach is off by a mean 5.4% (the mark was 5%, the signed mean is +3.7% and the worst 13%), CCSD(T)'s by 5.4% and the ZBL formula's by 9.7%. In its changes between pairs, of a mean 0.61 Å, r²SCAN is off by 21% (the mark was a third), with the right sign in 219 of the 222 over 0.1 Å.", "free_atoms_in_r²SCAN": {"Ga": {"spin": 1, "highest_filled_level_eV": -3.18}, "In": {"spin": 1, "highest_filled_level_eV": -3.06}}, "energies_eV": [{"distance_Å": 0.3, "r²SCAN": 9354.2, "LDA": 9331.0, "PBE0": 9349.3, "ωB97M-V": 9354.5, "Hartree–Fock": 9366.4, "ZBL": 9529.2, "Kr–C": 9162.5, "Molière": 9663.9}, {"distance_Å": 0.35, "r²SCAN": 6266.6, "LDA": 6248.0, "PBE0": 6262.9, "ωB97M-V": 6267.6, "Hartree–Fock": 6275.8, "ZBL": 6399.7, "Kr–C": 6155.2, "Molière": 6783.0}, {"distance_Å": 0.4, "r²SCAN": 4401.3, "LDA": 4385.4, "PBE0": 4398.1, "ωB97M-V": 4401.8, "Hartree–Fock": 4408.6, "ZBL": 4447.5, "Kr–C": 4268.3, "Molière": 4911.4}, {"distance_Å": 0.45, "r²SCAN": 3147.0, "LDA": 3134.7, "PBE0": 3145.0, "ωB97M-V": 3148.0, "Hartree–Fock": 3154.1, "ZBL": 3176.7, "Kr–C": 3036.5, "Molière": 3636.1}, {"distance_Å": 0.5, "r²SCAN": 2237.1, "LDA": 2227.5, "PBE0": 2235.5, "ωB97M-V": 2238.1, "Hartree–Fock": 2241.3, "ZBL": 2320.1, "Kr–C": 2206.6, "Molière": 2736.3}, {"distance_Å": 0.6, "r²SCAN": 1205.3, "LDA": 1198.8, "PBE0": 1204.8, "ωB97M-V": 1206.5, "Hartree–Fock": 1208.8, "ZBL": 1304.0, "Kr–C": 1226.3, "Molière": 1604.0}, {"distance_Å": 0.7, "r²SCAN": 707.2, "LDA": 702.3, "PBE0": 707.2, "ωB97M-V": 708.4, "Hartree–Fock": 711.1, "ZBL": 772.4, "Kr–C": 718.4, "Molière": 970.7}, {"distance_Å": 0.8, "r²SCAN": 436.5, "LDA": 432.5, "PBE0": 436.7, "ωB97M-V": 437.7, "Hartree–Fock": 440.7, "MP2": 438.5, "CCSD(T)": 439.0, "ZBL": 475.6, "Kr–C": 437.5, "Molière": 600.4}, {"distance_Å": 0.9, "r²SCAN": 275.9, "LDA": 272.4, "PBE0": 276.5, "ωB97M-V": 277.2, "Hartree–Fock": 281.4, "MP2": 277.2, "CCSD(T)": 278.2, "ZBL": 301.9, "Kr–C": 274.3, "Molière": 377.5}, {"distance_Å": 1.0, "r²SCAN": 172.1, "LDA": 169.5, "PBE0": 172.7, "ωB97M-V": 173.4, "Hartree–Fock": 176.0, "MP2": 172.5, "CCSD(T)": 173.4, "ZBL": 196.6, "Kr–C": 175.7, "Molière": 240.3}, {"distance_Å": 1.1, "r²SCAN": 107.1, "LDA": 105.1, "PBE0": 107.6, "ωB97M-V": 108.2, "Hartree–Fock": 110.1, "MP2": 107.0, "CCSD(T)": 107.8, "ZBL": 130.8, "Kr–C": 114.4, "Molière": 154.5}, {"distance_Å": 1.2, "r²SCAN": 67.25, "LDA": 65.66, "PBE0": 67.84, "ωB97M-V": 68.28, "Hartree–Fock": 69.81, "MP2": 67.08, "CCSD(T)": 67.76, "ZBL": 88.69, "Kr–C": 75.43, "Molière": 100.2}, {"distance_Å": 1.3, "r²SCAN": 42.76, "LDA": 41.44, "PBE0": 43.35, "ωB97M-V": 43.71, "Hartree–Fock": 45.12, "MP2": 42.59, "CCSD(T)": 43.21, "ZBL": 61.21, "Kr–C": 50.23, "Molière": 65.43}, {"distance_Å": 1.4, "r²SCAN": 27.38, "LDA": 26.24, "PBE0": 27.95, "ωB97M-V": 28.27, "Hartree–Fock": 29.66, "MP2": 27.25, "CCSD(T)": 27.82, "ZBL": 42.93, "Kr–C": 33.72, "Molière": 42.98}, {"distance_Å": 1.5, "r²SCAN": 17.52, "LDA": 16.5, "PBE0": 18.05, "ωB97M-V": 18.35, "Hartree–Fock": 19.74, "MP2": 17.43, "CCSD(T)": 17.96, "ZBL": 30.55, "Kr–C": 22.78, "Molière": 28.38}, {"distance_Å": 1.6, "r²SCAN": 11.06, "LDA": 10.15, "PBE0": 11.56, "ωB97M-V": 11.85, "Hartree–Fock": 13.22, "MP2": 11.06, "CCSD(T)": 11.54, "ZBL": 22.04, "Kr–C": 15.47, "Molière": 18.82}, {"distance_Å": 1.8, "r²SCAN": 3.9, "LDA": 3.152, "PBE0": 4.319, "ωB97M-V": 4.595, "Hartree–Fock": 5.84, "MP2": 3.92, "CCSD(T)": 4.326, "ZBL": 11.88, "Kr–C": 7.225, "Molière": 8.372}, {"distance_Å": 2.0, "r²SCAN": 0.666, "LDA": 0.051, "PBE0": 1.009, "ωB97M-V": 1.286, "Hartree–Fock": 2.342, "MP2": 0.737, "CCSD(T)": 1.055, "ZBL": 6.656, "Kr–C": 3.421, "Molière": 3.771}, {"distance_Å": 2.2, "r²SCAN": -0.748, "LDA": -1.264, "PBE0": -0.469, "ωB97M-V": -0.195, "Hartree–Fock": 0.716, "MP2": -0.634, "CCSD(T)": -0.398, "ZBL": 3.849, "Kr–C": 1.637, "Molière": 1.716}, {"distance_Å": 2.4, "r²SCAN": -1.278, "LDA": -1.726, "PBE0": -1.052, "ωB97M-V": -0.784, "Hartree–Fock": 0.019, "MP2": -0.999, "CCSD(T)": -0.952, "ZBL": 2.279, "Kr–C": 0.79, "Molière": 0.787}], "closest_approach": {"about": "The turning point of a head-on collision with that energy in the centre-of-mass frame, by interpolating each method's energies.", "values": [{"energy_eV": 1, "distance_Å": {"r²SCAN": 1.969, "LDA": 1.919, "PBE0": 2.001, "ωB97M-V": 2.028, "Hartree–Fock": 2.155, "MP2": 1.975, "CCSD(T)": 2.005, "ZBL": 2.729, "Kr–C": 2.335, "Molière": 2.338}, "formulas'_errors_in_%_of_r²SCAN's_distance": {"ZBL": 38.6, "Kr–C": 18.6, "Molière": 18.7}, "of_the_methods_but_Hartree–Fock": {"spread_in_%_of_r²SCAN's_distance": 5.5, "against_ZBL": "all stop the atoms closer together"}}, {"energy_eV": 3, "distance_Å": {"r²SCAN": 1.842, "LDA": 1.807, "PBE0": 1.862, "ωB97M-V": 1.877, "Hartree–Fock": 1.95, "MP2": 1.843, "CCSD(T)": 1.863, "ZBL": 2.294, "Kr–C": 2.035, "Molière": 2.058}, "formulas'_errors_in_%_of_r²SCAN's_distance": {"ZBL": 24.6, "Kr–C": 10.5, "Molière": 11.7}, "of_the_methods_but_Hartree–Fock": {"spread_in_%_of_r²SCAN's_distance": 3.8, "against_ZBL": "all stop the atoms closer together"}}, {"energy_eV": 10, "distance_Å": {"r²SCAN": 1.621, "LDA": 1.603, "PBE0": 1.631, "ωB97M-V": 1.638, "Hartree–Fock": 1.669, "MP2": 1.621, "CCSD(T)": 1.631, "ZBL": 1.858, "Kr–C": 1.714, "Molière": 1.756}, "formulas'_errors_in_%_of_r²SCAN's_distance": {"ZBL": 14.6, "Kr–C": 5.7, "Molière": 8.3}, "of_the_methods_but_Hartree–Fock": {"spread_in_%_of_r²SCAN's_distance": 2.1, "against_ZBL": "all stop the atoms closer together"}}, {"energy_eV": 30, "distance_Å": {"r²SCAN": 1.379, "LDA": 1.371, "PBE0": 1.384, "ωB97M-V": 1.386, "Hartree–Fock": 1.397, "MP2": 1.378, "CCSD(T)": 1.383, "ZBL": 1.505, "Kr–C": 1.43, "Molière": 1.487}, "formulas'_errors_in_%_of_r²SCAN's_distance": {"ZBL": 9.1, "Kr–C": 3.6, "Molière": 7.8}, "of_the_methods_but_Hartree–Fock": {"spread_in_%_of_r²SCAN's_distance": 1.1, "against_ZBL": "all stop the atoms closer together"}}, {"energy_eV": 100, "distance_Å": {"r²SCAN": 1.115, "LDA": 1.11, "PBE0": 1.116, "ωB97M-V": 1.117, "Hartree–Fock": 1.121, "MP2": 1.114, "CCSD(T)": 1.116, "ZBL": 1.169, "Kr–C": 1.132, "Molière": 1.2}, "formulas'_errors_in_%_of_r²SCAN's_distance": {"ZBL": 4.8, "Kr–C": 1.6, "Molière": 7.7}, "of_the_methods_but_Hartree–Fock": {"spread_in_%_of_r²SCAN's_distance": 0.6, "against_ZBL": "all stop the atoms closer together"}}, {"energy_eV": 300, "distance_Å": {"r²SCAN": 0.882, "LDA": 0.879, "PBE0": 0.882, "ωB97M-V": 0.883, "Hartree–Fock": 0.886, "MP2": 0.883, "CCSD(T)": 0.884, "ZBL": 0.901, "Kr–C": 0.88, "Molière": 0.951}, "formulas'_errors_in_%_of_r²SCAN's_distance": {"ZBL": 2.2, "Kr–C": -0.2, "Molière": 7.8}, "of_the_methods_but_Hartree–Fock": {"spread_in_%_of_r²SCAN's_distance": 0.5, "against_ZBL": "all stop the atoms closer together"}}, {"energy_eV": 1000, "distance_Å": {"r²SCAN": 0.634, "LDA": 0.633, "PBE0": 0.634, "ωB97M-V": 0.634, "Hartree–Fock": 0.634, "ZBL": 0.65, "Kr–C": 0.637, "Molière": 0.694}, "formulas'_errors_in_%_of_r²SCAN's_distance": {"ZBL": 2.5, "Kr–C": 0.6, "Molière": 9.5}, "of_the_methods_but_Hartree–Fock": {"spread_in_%_of_r²SCAN's_distance": 0.2, "against_ZBL": "all stop the atoms closer together"}}, {"energy_eV": 3000, "distance_Å": {"r²SCAN": 0.457, "LDA": 0.4565, "PBE0": 0.4569, "ωB97M-V": 0.4571, "Hartree–Fock": 0.4574, "ZBL": 0.4589, "Kr–C": 0.4518, "Molière": 0.4835}, "formulas'_errors_in_%_of_r²SCAN's_distance": {"ZBL": 0.4, "Kr–C": -1.1, "Molière": 5.8}, "of_the_methods_but_Hartree–Fock": {"spread_in_%_of_r²SCAN's_distance": 0.1, "against_ZBL": "all stop the atoms closer together"}}]}, "momentum_transfer_cross_section": {"about": "The classical scattering integral of 1 − cos θ over the impact area, at that energy in the centre-of-mass frame, by our own quadrature. A calculated curve counts only where it's positive, so the pair's attraction is left out. The nuclear stopping is the energy that the moving atom loses to one at rest, integrated over the impact area, and so is that area times half its loss in a head-on collision. It's for the elements' mean masses, and leaves out electronic stopping.", "values": [{"energy_eV": 100, "area_Å²": {"r²SCAN": 4.46, "LDA": 4.43, "PBE0": 4.47, "ωB97M-V": 4.48, "Hartree–Fock": 4.51, "MP2": 4.46, "CCSD(T)": 4.47, "ZBL": 4.99, "Kr–C": 4.65, "Molière": 5.15}, "formulas'_errors_in_%_of_r²SCAN's_area": {"ZBL": 11.9, "Kr–C": 4.1, "Molière": 15.5}, "nuclear_stopping": {"Ga on In": {"energy_in_the_laboratory_eV": 161, "eV_Å²": {"r²SCAN": 337.0, "ZBL": 377.0}}, "In on Ga": {"energy_in_the_laboratory_eV": 265, "eV_Å²": {"r²SCAN": 555.0, "ZBL": 621.0}}}}, {"energy_eV": 300, "area_Å²": {"r²SCAN": 2.88, "LDA": 2.87, "PBE0": 2.89, "ωB97M-V": 2.89, "Hartree–Fock": 2.9, "MP2": 2.89, "CCSD(T)": 2.89, "ZBL": 3.04, "Kr–C": 2.9, "Molière": 3.33}, "formulas'_errors_in_%_of_r²SCAN's_area": {"ZBL": 5.5, "Kr–C": 0.5, "Molière": 15.6}, "nuclear_stopping": {"Ga on In": {"energy_in_the_laboratory_eV": 482, "eV_Å²": {"r²SCAN": 654.0, "ZBL": 690.0}}, "In on Ga": {"energy_in_the_laboratory_eV": 794, "eV_Å²": {"r²SCAN": 1080.0, "ZBL": 1140.0}}}}, {"energy_eV": 1000, "area_Å²": {"r²SCAN": 1.57, "LDA": 1.57, "PBE0": 1.57, "ωB97M-V": 1.57, "Hartree–Fock": 1.58, "ZBL": 1.64, "Kr–C": 1.58, "Molière": 1.87}, "formulas'_errors_in_%_of_r²SCAN's_area": {"ZBL": 4.3, "Kr–C": 0.2, "Molière": 18.7}, "nuclear_stopping": {"Ga on In": {"energy_in_the_laboratory_eV": 1607, "eV_Å²": {"r²SCAN": 1190.0, "ZBL": 1240.0}}, "In on Ga": {"energy_in_the_laboratory_eV": 2647, "eV_Å²": {"r²SCAN": 1960.0, "ZBL": 2040.0}}}}, {"energy_eV": 3000, "area_Å²": {"r²SCAN": 0.829, "LDA": 0.827, "PBE0": 0.829, "ωB97M-V": 0.83, "Hartree–Fock": 0.83, "ZBL": 0.854, "Kr–C": 0.826, "Molière": 0.969}, "formulas'_errors_in_%_of_r²SCAN's_area": {"ZBL": 3.0, "Kr–C": -0.4, "Molière": 16.8}, "nuclear_stopping": {"Ga on In": {"energy_in_the_laboratory_eV": 4822, "eV_Å²": {"r²SCAN": 1880.0, "ZBL": 1940.0}}, "In on Ga": {"energy_in_the_laboratory_eV": 7940, "eV_Å²": {"r²SCAN": 3100.0, "ZBL": 3190.0}}}}]}, "convergence_with_the_basis": [{"distance_Å": 0.45, "r²SCAN_eV": {"double_zeta": 3186.9, "triple_zeta": 3147.0, "quadruple_zeta": 3139.7}, "triple_over_quadruple_in_%": 0.2}, {"distance_Å": 0.9, "r²SCAN_eV": {"double_zeta": 279.5, "triple_zeta": 275.9, "quadruple_zeta": 275.1}, "triple_over_quadruple_in_%": 0.3}, {"distance_Å": 1.4, "r²SCAN_eV": {"double_zeta": 27.62, "triple_zeta": 27.38, "quadruple_zeta": 27.26}, "triple_over_quadruple_in_%": 0.5}, {"distance_Å": 1.8, "r²SCAN_eV": {"double_zeta": 3.971, "triple_zeta": 3.9, "quadruple_zeta": 3.864}, "triple_over_quadruple_in_%": 0.9}], "against_VASP": {"about": "How close VASP's PAW files can come. These are other runs than those above: r²SCAN without spin and with Fermi smearing of 0.3 eV, for the pair and its atoms, so that both codes treat spin and occupations alike. The values are free energies. VASP had its PBE-made files, a cubic box of 11 Å and the stated cutoff. Its error is against PySCF with all electrons, and includes those of its frozen cores, its overlapping spheres, its cutoff and its box, and that of PySCF's basis. The box's reached 3.5% in tests with Cs, at 3 eV. VASP's error is given as a percentage only where the all-electron repulsion is over 3 eV. A null is a run that didn't converge or finish, as VASP's may not where its spheres overlap far.", "values": [{"distance_Å": 1.0, "all_electrons_eV": 172.6, "VASP_eV": {"Ga and In at 400 eV": 54.36, "Ga_d and In_d at 400 eV": 72.22, "Ga_sv_GW and In_sv_GW at 900 eV": 174.5}, "error_in_%": {"Ga and In at 400 eV": -68.5, "Ga_d and In_d at 400 eV": -58.1, "Ga_sv_GW and In_sv_GW at 900 eV": 1.1}}, {"distance_Å": 1.1, "all_electrons_eV": 107.6, "VASP_eV": {"Ga and In at 400 eV": 43.3, "Ga_d and In_d at 400 eV": 47.42, "Ga_sv_GW and In_sv_GW at 900 eV": 103.8}, "error_in_%": {"Ga and In at 400 eV": -59.7, "Ga_d and In_d at 400 eV": -55.9, "Ga_sv_GW and In_sv_GW at 900 eV": -3.5}}, {"distance_Å": 1.2, "all_electrons_eV": 67.9, "VASP_eV": {"Ga and In at 400 eV": 34.03, "Ga_d and In_d at 400 eV": 34.8, "Ga_sv_GW and In_sv_GW at 900 eV": 65.23}, "error_in_%": {"Ga and In at 400 eV": -49.9, "Ga_d and In_d at 400 eV": -48.7, "Ga_sv_GW and In_sv_GW at 900 eV": -3.9}}, {"distance_Å": 1.3, "all_electrons_eV": 43.44, "VASP_eV": {"Ga and In at 400 eV": 26.25, "Ga_d and In_d at 400 eV": 27.16, "Ga_sv_GW and In_sv_GW at 900 eV": 42.4}, "error_in_%": {"Ga and In at 400 eV": -39.6, "Ga_d and In_d at 400 eV": -37.5, "Ga_sv_GW and In_sv_GW at 900 eV": -2.4}}, {"distance_Å": 1.4, "all_electrons_eV": 28.05, "VASP_eV": {"Ga and In at 400 eV": 19.76, "Ga_d and In_d at 400 eV": 21.2, "Ga_sv_GW and In_sv_GW at 900 eV": 27.77}, "error_in_%": {"Ga and In at 400 eV": -29.6, "Ga_d and In_d at 400 eV": -24.4, "Ga_sv_GW and In_sv_GW at 900 eV": -1.0}}, {"distance_Å": 1.5, "all_electrons_eV": 18.17, "VASP_eV": {"Ga and In at 400 eV": 14.43, "Ga_d and In_d at 400 eV": 15.92, "Ga_sv_GW and In_sv_GW at 900 eV": 18.13}, "error_in_%": {"Ga and In at 400 eV": -20.6, "Ga_d and In_d at 400 eV": -12.4, "Ga_sv_GW and In_sv_GW at 900 eV": -0.2}}, {"distance_Å": 1.6, "all_electrons_eV": 11.7, "VASP_eV": {"Ga and In at 400 eV": 10.14, "Ga_d and In_d at 400 eV": 11.32, "Ga_sv_GW and In_sv_GW at 900 eV": 11.71}, "error_in_%": {"Ga and In at 400 eV": -13.3, "Ga_d and In_d at 400 eV": -3.3, "Ga_sv_GW and In_sv_GW at 900 eV": 0.1}}, {"distance_Å": 1.8, "all_electrons_eV": 4.515, "VASP_eV": {"Ga and In at 400 eV": 4.289, "Ga_d and In_d at 400 eV": 4.734, "Ga_sv_GW and In_sv_GW at 900 eV": 4.505}, "error_in_%": {"Ga and In at 400 eV": -5.0, "Ga_d and In_d at 400 eV": 4.8, "Ga_sv_GW and In_sv_GW at 900 eV": -0.2}}, {"distance_Å": 2.0, "all_electrons_eV": 1.248, "VASP_eV": {"Ga and In at 400 eV": 1.201, "Ga_d and In_d at 400 eV": 1.297, "Ga_sv_GW and In_sv_GW at 900 eV": 1.231}}, {"distance_Å": 2.2, "all_electrons_eV": -0.237, "VASP_eV": {"Ga and In at 400 eV": -0.247, "Ga_d and In_d at 400 eV": -0.236, "Ga_sv_GW and In_sv_GW at 900 eV": -0.249}}]}, "run_times": ["a free atom's levels in PySCF, in r²SCAN and then Hartree–Fock, to choose its frozen core, 2 runs (1 atoms): 3 s each on 16 vCPUs (AMD EPYC).", "all-electron runs of a free atom in PySCF: a search of its configurations in r²SCAN, and then LDA, PBE0, ωB97M-V, Hartree–Fock, MP2 and CCSD(T), 2 runs (1 atoms): 23 to 30 s each on 16 vCPUs (AMD EPYC).", "all-electron runs of the pair at each distance in PySCF: a search of its configurations in r²SCAN, and then LDA, PBE0, ωB97M-V, Hartree–Fock, MP2 and CCSD(T) (2 atoms): 2,314 s on 32 vCPUs (Intel Xeon).", "a search of the pair's configurations, in all-electron Hartree–Fock in PySCF (2 atoms): 1,472 s on 16 vCPUs (AMD EPYC).", "all-electron r²SCAN single points without spin in PySCF, of the pair and its atoms (2 atoms): 110 s on 16 vCPUs (AMD EPYC)."]}